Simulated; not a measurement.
{"formula": "NaWO3", "space_group": "Pm-3m", "property": "relaxed structure and formation energy", "method": {"name": "r²SCAN+U (U = 3 eV on W)", "program": "dft", "known_error": "On oxides and halides with a U in our tests, it missed measured formation enthalpies by 0.03 eV per atom and volumes by 1% on average. Its competing phases and elements may have used any of our builds. Put on one zero, their energies agreed within 0.13 meV per atom in nine of ten, but about one magnetic run in fifty ended in another state."}, "notes": ["A learned potential took the relaxation's first steps, and DFT finished it. No distortion of lower symmetry was looked for, except any that an order of spins or orbitals brings, so the crystal may be unstable against one.", "The values with spin–orbit coupling rest on a further run, with no atom moved and the spins started along c. All the others leave it out.", "The hull is built from a list of measured and predicted phases of these elements, in the same method. Most of those were relaxed by a learned potential and then loosely by DFT, which in a few left the potential's cell as it was.", "The energies of the metals with a U, and of O₂, F₂ and Cl₂, each have a shift that is fitted to measured formation enthalpies.", "The states at the Fermi level are averaged over about 0.1 eV.", "The formation energy is relative to bcc Na, W's fitted energy and O₂'s fitted energy.", "The formation energy isn't corrected for spin–orbit coupling.", "The magnetic orders were compared without spin–orbit coupling, which is strong on W, and can change which is lowest.", "r²SCAN+U can choose the wrong magnetic order, or give one to a crystal that really has none.", "A U can give moments to a compound with one d electron that really has none, as it does the metal SrVO₃, and VO₂, whose ions really pair."], "caution": "Some of these results are doubtful; see the notes after them.", "structure": {"cell": {"a": 3.886}, "sites": [["Na", "1a", 0, 0, 0], ["W", "1b", 0.5, 0.5, 0.5], ["O", "3c", 0, 0.5, 0.5]], "relaxed_in": "r²SCAN+U (U = 3 eV on W)", "before_relaxation": {"source": "a calculated one from the Materials Project", "space_group": "Pm-3m", "cell": {"a": 3.97}, "sites": [["Na", "1a", 0, 0, 0], ["W", "1b", 0.5, 0.5, 0.5], ["O", "3c", 0, 0.5, 0.5]]}}, "values": {"formation_energy_eV_per_atom": -2.177, "energy_above_hull_meV_per_atom": 23, "band_gap_eV": 0.0, "states_at_fermi_level_per_eV_per_atom": 0.17, "unenhanced_sommerfeld_coefficient_mJ_per_K2_per_mol_of_atoms": 0.4, "density_g_per_cm3": 7.21, "volume_Å3_per_atom": 11.73, "magnetic_order": "antiferromagnetic", "kind_of_order_is_decided_in_this_method": true, "net_moment_μB_per_formula_unit": 0.0, "band_gap_with_spin_orbit_eV": 0.0, "states_at_fermi_level_with_spin_orbit_per_eV_per_atom": 0.19, "dimensions_of_bonding": 3, "is_polar": false, "nearest_neighbours_Å": {"W–O": 1.94, "Na–O": 2.75}, "neighbours": {"Na": "12 O at 2.75 Å [NaO₁₂ cuboctahedron]", "W": "6 O at 1.94 Å [WO₆ octahedron]", "O": "2 W at 1.94 Å (180° apart) and 4 Na at 2.75 Å"}, "shortest_distances_of_other_pairs_Å": {"Na–W": 3.37, "Na–Na": 3.89, "W–W": 3.89}, "lowest_mixture_of_other_formulas": [{"formula": "Na2WO4", "space_group": "Fd-3m", "share_of_atoms": 0.49, "formation_energy_eV_per_atom": -2.284, "structure_is_from": "the Materials Project"}, {"formula": "Na9W16O48", "space_group": "C2/m", "share_of_atoms": 0.487, "formation_energy_eV_per_atom": -2.22, "structure_is_from": "the Materials Project"}, {"formula": "W", "share_of_atoms": 0.023}], "energy_above_that_mixture_meV_per_atom": 23}, "measured": ["Measured: volume 11.50 Å³/atom (diffraction).", "Measured: volume 11.41 Å³/atom (diffraction)."], "notes_on_the_results": {"notes": ["Through its 12 O, Na shares faces with 6 Na and 8 W, and corners with 12 Na. Through its 6 O, W shares faces with 8 Na, and corners with 6 W (W–O–W 180°).", "Another structure of this formula, one from OQMD in space group Cmcm, lies 4 meV per atom below the crystal, which counts as a tie, and its volume is about 2% smaller.", "The relaxed crystal is itself among the listed phases, one from the Materials Project, and the Materials Project or the COD lists a sample in its space group.", "The lowest calculated mixture of competing phases rests on the fitted energy of W, with which that metal's compounds are usually off by 0.1 eV for each of its atoms, and seldom by over 0.3. Alloys and other metal-rich compounds of W are left out in r²SCAN+U, and one of them might lower the mixture.", "Occupations of the d shells' natural orbitals, out of 1 for each spin, with U = 3 eV on W: W, majority 0.53 × 3, 0.35 × 2 and minority 0.34 × 2, 0.31 × 3.", "The electrons with a U may settle in several states, and this is the lowest that a search found in this cell.", "The crystal comes out as a metal with its U, which suits insulators: a U favours moments, and an order of charges or orbitals that would open a gap can be missed."]}, "run_times": {"relaxation_and_ground_state": ["r²SCAN+U single point, 15 runs (spin-polarised): from 7 s (5 atoms, 256 k-points) to 17 s (5 atoms, 1,458 k-points) on 4 vCPUs (AMD EPYC), summing to 2.8 min.", "r²SCAN+U single point, 3 runs (spin-polarised): from 16 s (10 atoms, 1,024 k-points) to 26 s (20 atoms, 512 k-points) on 16 vCPUs (AMD EPYC), summing to 67 s.", "r²SCAN+U search for the lowest filling of the orbitals, 2 runs (spin-polarised, light settings): 9 s (5 atoms, 54 k-points) and 9 s (20 atoms, 16 k-points) on 4 vCPUs (AMD EPYC).", "r²SCAN+U relaxation, 2 runs (5 atoms, spin-polarised): 13 s (686 k-points, 5 steps) and 19 s (1,458 k-points, 4 steps) on 4 vCPUs (AMD EPYC).", "r²SCAN+U relaxation, 5 runs (spin-polarised): from 9 s (10 atoms, 300 k-points, 4 steps) to 45 s (20 atoms, 200 k-points, 6 steps) on 16 vCPUs (AMD EPYC), summing to 1.9 min.", "r²SCAN+U single point, 8 runs (light settings): from 3 s (5 atoms, 500 k-points) to 23 s (20 atoms, 108 k-points, spin-polarised) on 4 vCPUs (AMD EPYC), summing to 81 s.", "r²SCAN+U single point with band energies (20 atoms, 512 k-points, bands at 98 k-points, spin-polarised): 21 s on 16 vCPUs (AMD EPYC).", "r²SCAN+U single point with density of states (20 atoms, 108 k-points, 864-point k-mesh for the density of states, spin-polarised): 14 s on 16 vCPUs (AMD EPYC).", "r²SCAN+U+SOC single point with density of states (20 atoms, 108 k-points, 864-point k-mesh for the density of states): 8.7 min on 16 vCPUs (AMD EPYC).", "Together these used 3.6 vCPU-hours."]}}